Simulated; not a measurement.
{"material": "amorphous Zn₀.₆Ti₀.₄O₁.₄ on 4H-SiC", "family": "amorphous insulators on GaN and silicon carbide", "design": {"channel": "4H-SiC", "host": "Zn", "guest": "Ti", "share": 0.4, "nitrogen": 0}, "what": "band alignment of amorphous Zn₀.₆Ti₀.₄O₁.₄ on 4H-SiC(0001)", "method": "The line-up is the mean of 10 stacks in r²SCAN, and the insulator's edges are the median of 6 vibrating cells in dielectric-dependent PBE0. All were quenched with the learned potential PET-MAD. The channel's edges are HSE06's, with spin–orbit coupling. The code is our DFT code, but for the channel's lattice and spin–orbit shift and the permittivity, which are VASP's. The interfaces are abrupt, with no interlayer. A stack has a gap if r²SCAN gives it over 0.3 eV at its one k-point. The others are averaged in, and the barriers are unsound if they are the majority. The optical permittivity is from r²SCAN in VASP.", "check_against_measurements": {"summary": "Barriers for holes were compared with 18 photoemission values from three groups, mostly of simple oxides on GaN. A change of insulator within one group's values was 0.63 eV off, against 1.03 eV for predicting no change, but among the metal oxides alone it was hardly better than predicting no change. Barriers for electrons failed the same check (1.6 eV off, no better than no change), and oxynitrides, the interface's own dipole and the other properties are unchecked.", "properties": {"barrier for holes": {"bar": "missed, with an error in a change of 0.63 eV, where 0.5 was allowed and predicting no change gives 1.03", "least_change_taken_as_resolved": "0.65 eV"}}, "failed": {"barrier for electrons": "an error in a change of 1.63 eV, against a bar of 0.50 and 1.60 for predicting no change"}}, "known_limit": "Against 12 measured cases on GaN and SiC, ten of this method's conduction edges were within about 0.8 eV, as often high as low. MgO's was about 3 eV too low, and that of an oxide of Al and Ti 1.5 eV too high. So a change in the barrier for electrons between insulators was no better than predicting none.", "caveats": ["By our own rule, a cell is partly crystallised if its cations' strongest Bragg peak is over half a perfect crystal's. Glassy ones have 0.15 to 0.4 of it, and some lie between.", "The hybrid's gaps of these glasses can miss those of real films by about 2 eV either way. Silica's is 9.9 eV against a measured 8.9 (Afanas'ev and Stesmans, 2000), and MgO's barriers on GaN are 2.3 eV for holes and 0.1 for electrons, against a measured 1.2 and 2.8 (Supardan and colleagues, 2019)."], "percent_of_stacks_with_a_gap": 100.0, "channel_gap_ev": 3.137, "values": {"electron_barrier_ev": -0.15, "hole_barrier_ev": 1.814, "insulator_gap_ev": 4.801, "density_g_cm3": 4.396, "optical_permittivity": 4.206}, "standard_errors_of_sampling": {"electron_barrier_ev": 0.079, "hole_barrier_ev": 0.123, "insulator_gap_ev": 0.117, "density_g_cm3": 0.083, "optical_permittivity": 0.101}, "partly_crystallised_but_counted_with_the_rest": {"stacks": "0 of 10", "cells_of_the_glass": "0 of 6"}, "definitions": "The barrier for holes is the channel's valence edge less the insulator's, and that for electrons is the insulator's conduction edge less the channel's. By our own rule, the glass's valence edge passes over one filled level for every 20 anions, which in oxides usually puts it 0.2 to 0.7 eV under the highest, and with nitrogen can put it further. Its conduction edge passes over up to as many empty levels that are spread over fewer than ten atoms.", "run_times": ["r²SCAN and HSE06 on the channel's crystal in our DFT code (8 atoms): 8 s on 16 vCPUs (Intel Xeon).", "melt, quench and vibrations of the glass with PET-MAD, 6 runs (120 atoms): 2,623 to 2,769 s each on 4 vCPUs (AMD EPYC).", "r²SCAN relaxation of the glass in our DFT code, 6 runs (120 atoms): 228 to 1,535 s each on 16 vCPUs (AMD EPYC, Intel Xeon).", "levels of the glass in our DFT code, once with HSE06 and twice with dielectric-dependent PBE0, 6 runs (120 atoms): 412 to 1,030 s each on 16 vCPUs (AMD EPYC, Intel Xeon).", "melt and quench of the insulator on the channel with PET-MAD, 10 runs (288 atoms): 1,038 to 1,662 s each on 16 vCPUs (AMD EPYC).", "r²SCAN relaxation of the stack in our DFT code, 10 runs (384 atoms): 211 to 889 s each on 16 vCPUs (AMD EPYC, Intel Xeon)."]}